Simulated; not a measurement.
{"formula": "C3H3F3N4", "space_group": "P2_1/c", "property": "Bader charges", "method": {"name": "r²SCAN+rVV10, with Bader's analysis of the density", "program": "our DFT code", "known_error": "In our tests on over 100 crystals, our DFT code's and VASP's mean charges of an element differed by 0.01 e in the median, and by about 0.3 e at most, in perchlorates, where our DFT code's match a calculation with all the electrons."}, "notes": ["Sites are numbered by element in the order of the structure's list, and are given only where an element's atoms differ by 0.05 e or more.", "A Bader charge is not an oxidation state: in a salt it's usually smaller, and in an alloy it also counts how the atoms share the space.", "Our own script averages the atoms' charges, and gives any maximum of the density on a bond between two like atoms of a non-metal or metalloid to those atoms.", "The remaining notes are on the crystal's structure and ground state.", "In a crystal of molecules, the gap in r²SCAN+rVV10 was typically 35 to 45% narrower than by G₀W₀ in our tests."], "values": {"mean_charges_e": {"C": 1.56, "H": 0.49, "N": -1.04, "F": -0.67}, "charges_of_unlike_sites_e": {"C1": 1.64, "C2": 1.16, "C3": 1.87, "H1": 0.55, "H2": 0.48, "H3": 0.45, "N1": -0.9, "N2": -1.26, "N3": -0.74, "N4": -1.24}, "mean_basin_volumes_Å3": {"C": 4.7, "H": 3.3, "N": 14.6, "F": 15.1}}, "structure": {"cell": {"a": 8.345, "b": 9.549, "c": 6.494, "beta": 89.83}, "sites": [["C", "4e", 0.0514, 0.1732, 0.2021], ["C", "4e", 0.1929, 0.6674, 0.2197], ["C", "4e", 0.3527, 0.6081, 0.1682], ["H", "4e", 0.0502, 0.0972, 0.7276], ["H", "4e", 0.2304, 0.0361, 0.1611], ["H", "4e", 0.2905, 0.2065, 0.181], ["N", "4e", 0.0047, 0.6954, 0.7767], ["N", "4e", 0.0678, 0.5826, 0.2638], ["N", "4e", 0.1625, 0.6979, 0.723], ["N", "4e", 0.2023, 0.1388, 0.1439], ["F", "4e", 0.3367, 0.5011, 0.0341], ["F", "4e", 0.4282, 0.5546, 0.334], ["F", "4e", 0.4502, 0.7043, 0.0853]], "relaxed_in": "r²SCAN+rVV10", "starting_structure": "a measured one from the Crystallography Open Database"}, "ground_state": {"method": "r²SCAN+rVV10", "program": "our DFT code", "energy_above_hull_meV_per_atom": 190, "magnetic_order": "none"}, "notes_on_the_results": {"notes": ["The remaining notes are on the crystal's structure and ground state.", "Its volume ends 7% smaller than in the measured structure from which it began. The calculation leaves out thermal and zero-point expansion."]}, "run_times": {"this_property": ["Our DFT code, r²SCAN+rVV10 single point with Bader charges (52 atoms, 72 k-points): 44 s on 16 vCPUs (Intel Xeon)."]}}